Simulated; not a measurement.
{"formula": "Sr2TbRuO6", "space_group": "P2_1/c", "property": "refractive index and optical absorption", "method": {"name": "r²SCAN by independent particles, moved to HSE06's gap, without excitons, local fields, phonons or spin–orbit coupling", "program": "our DFT code", "known_error": "We have no test on magnets or with 4f electrons held in the core, and in our tests on 54 other crystals with direct gaps over 1.2 eV, it missed the refractive index measured below the gap by 3% on average."}, "notes": ["In a magnet one shift for all transitions is crude, and those within an ion's own shell, which colour many such crystals, are missing. The 4f electrons of Tb are held in the core, so every transition from or to them is missing, and the real crystal can absorb light below these onsets.", "The onsets share the error of HSE06's gap. In our one test on a magnet of a 4d or 5d metal HSE06's gap was about 2 eV wider than the measured one, and in 44 magnetic insulators of 3d metals it missed by 0.7 eV on average.", "Coordinates of k are in the reciprocal axes of the conventional cell.", "The remaining notes are on the crystal's structure and ground state.", "Tb is calculated as trivalent, with its 4f electrons held in the core, so their moment and levels are left out. Its PAW file is pslibrary's, regenerated with an added f projector that was set by agreement with VASP.", "Tb's filled 4f level can really lie above the anions' bands, and narrow the gap greatly.", "r²SCAN can choose the wrong magnetic order, or give one to a crystal that really has none."], "caution": "The crystal's structure or ground state is in some doubt; see the notes after the results.", "structure": {"cell": {"a": 5.777, "b": 5.828, "c": 9.99, "beta": 124.94}, "sites": [["Sr", "4e", 0.259, 0.0357, 0.7507], ["Tb", "2a", 0, 0, 0], ["Ru", "2d", 0.5, 0, 0.5], ["O", "4e", 0.1931, 0.019, 0.2677], ["O", "4e", 0.2703, 0.698, 0.0386], ["O", "4e", 0.3459, 0.23, 0.0408]], "relaxed_in": "r²SCAN", "starting_structure": "a measured one from the Crystallography Open Database"}, "values": {"refractive_index_at_long_wavelengths": 2.21, "electronic_permittivity": 4.88, "refractive_index_at_589_nm": 2.34, "refractive_index_at_589_nm_by_polarisation": {"at 13° from a": 2.33, "along b": 2.33, "at 22° from c": 2.37}, "birefringence_at_long_wavelengths": 0.021, "birefringence_at_589_nm": 0.046, "abbe_number": null, "onset_of_direct_absorption_at_1_per_μm_eV": 2.92, "onset_above_band_gap_eV": 0.52, "onset_of_direct_absorption_at_10_per_μm_eV": 3.08, "direct_absorption_at_589_nm_per_μm": 0, "efficiency_of_an_ideal_solar_cell_0.5_μm_thick_by_direct_absorption_percent": 5.6}, "ground_state": {"method": "r²SCAN", "program": "our DFT code", "energy_above_hull_meV_per_atom": 0, "magnetic_order_without_4f_moments": "antiferromagnetic"}, "notes_on_the_results": {"notes": ["Every transition is moved up by 1.27 eV, which makes the least direct gap 2.56 eV, as in HSE06. The band gap in HSE06 is 2.40 eV, and without phonons nothing is absorbed between the two.", "The transition across r²SCAN's least direct gap, at the zone-boundary point k = (0, 0, 0.5), is weak: its Kane energy 2|p|²/m is 0.01 eV, as a mean over polarisations. The first transition at that point whose mean Kane energy is 1 eV or more lies 0.99 eV higher.", "Direct absorption that is under 1 per μm, but can still matter in a thick piece, begins at the least direct gap of 2.56 eV.", "Some polarisation reaches 1 per μm at 2.89 eV, and at 2.99 eV all of them do, a spread of 0.10 eV. The first polarisation lies at 6° from c and the last nearly perpendicular to the bc plane, 89° apart.", "Up to 10 eV, the mean ε₂, smoothed, has peaks of 4.3 at 3.2 eV, 6.5 at 4.4 eV and 6.1 at 8.6 eV.", "The mean index rises by 0.1521 from 656 to 486 nm, for an Abbe number of 8.9, which doesn't count, since the crystal absorbs at or near those wavelengths.", "Sunlight (AM1.5G) offers 7.5 mA/cm² above the band gap of 2.40 eV, of which a film 500 nm thick on a mirror, with no reflection at its front, absorbs 2.9 by direct transitions. With only the radiative loss of a perfect absorber with that gap, a film's efficiency would be 5.6%.", "The remaining notes are on the crystal's structure and ground state.", "Without a U, the gap in r²SCAN of a compound with moments on an open d shell can be several times too narrow.", "The ground state leaves out spin–orbit coupling, which is strong on Ru, and can change or remove the moments, and with them the order and any gap."]}, "run_times": {"this_property": ["Our DFT code, HSE06 single point with band energies (20 atoms, 30 k-points, bands at 8 k-points, spin-polarised): 7.4 min on 16 vCPUs (AMD EPYC).", "Our DFT code, r²SCAN single point with independent-particle optics, 2 runs (20 atoms, 150 k-points, spin-polarised): 98 s (1 k-point for the optics, 66 empty bands) and 16 min (100 empty bands) on 16 vCPUs (AMD EPYC).", "Together these used 6.6 vCPU-hours."]}}